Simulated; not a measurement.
{"formula": "BaCa2Al", "space_group": "P4/mmm", "property": "plasma frequency and Fermi velocity", "method": {"name": "r²SCAN", "program": "The DFT code and BoltzTraP2 26.3.1", "known_error": "In our tests on 28 metals, its plasma frequencies missed the measured ones by 13% in the median and were mostly too high, most of all in the magnets Fe and FeSn, at 1.7 and 2.6 times the measured."}, "notes": ["BoltzTraP2 interpolated the bands from 1143 irreducible k-points. The sums over the Fermi surface are at 300 K, without spin–orbit coupling. The plasma frequency is Drude's, unscreened. All electrons are taken to have one mean free path λ, which isn't calculated. Correlations that make electrons heavier are left out.", "These are the figures of the magnetic order that is given, and can change much with that order."], "caution": "The crystal's structure or ground state is in some doubt; see the notes after the results.", "structure": {"cell": {"a": 3.835, "c": 10.488}, "sites": [["Ba", "1a", 0, 0, 0], ["Ca", "2h", 0.5, 0.5, 0.3278], ["Al", "1b", 0, 0, 0.5]], "relaxed_in": "r²SCAN", "starting_structure": "a calculated one from the Alexandria database"}, "values": {"plasma_frequency_eV": 3.26, "rms_fermi_velocity_1e5_m_per_s": 4.83, "resistivity_times_mean_free_path_1e-16_ohm_m2": 24.9, "lowest_plasma_frequency_eV": 1.07, "highest_plasma_frequency_eV": 3.92, "resistivity_times_mean_free_path_along_best_axis_1e-16_ohm_m2": 17.4, "resistivity_times_mean_free_path_along_worst_axis_1e-16_ohm_m2": 169}, "ground_state": {"method": "r²SCAN", "program": "dft", "energy_above_hull_meV_per_atom": 85, "magnetic_order": "antiferromagnetic"}, "notes_on_the_results": {"notes": ["The plasma frequency is 3.92 eV in the ab plane and 1.07 along c, with a root mean square of 3.26. On their own k-mesh, these sums have 0.67 states per eV and atom at the Fermi level.", "The resistivity times λ is 17.4 × 10⁻¹⁶ Ω m² in the ab plane and 169 along c, with a harmonic mean of 24.9.", "The remaining notes are on the crystal's structure and ground state.", "DFT often gives a metal weak moments that the real one lacks, so this one's may not be real."]}, "run_times": {"this_property": ["r²SCAN single point with band energies, 9 runs (8 atoms, 676 k-points, spin-polarised): from 22 s (bands at 84 k-points) to 70 s (bands at 1,143 k-points) on 16 vCPUs, summing to 6.4 min.", "BoltzTraP2, band interpolation and Boltzmann transport, 5 runs (8 atoms, 12 bands): from 6 s (84 irreducible k-points) to 12 s (1,143 irreducible k-points) on 4 vCPUs (AMD EPYC), summing to 39 s.", "Together these used 1.8 vCPU-hours."]}}